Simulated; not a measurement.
{"formula": "Ca2Rh3In", "space_group": "R-3m", "property": "electric field gradients and quadrupole couplings", "method": {"name": "r²SCAN", "program": "dft", "known_error": "In our tests on 74 crystals, 83 quadrupole couplings of various elements lay typically 10% from the measured ones, and within 25% four times in five, though small ones can be far off."}, "notes": ["The gradients are for atoms at rest. Vzz is the tensor's principal value of largest size. A coupling is the size of eQVzz/h, for the isotope's tabulated quadrupole moment Q (Stone, IAEA, INDC(NDS)-0833, 2021).", "Spin–orbit coupling is left out, which can move the gradients at and beside In. In our tests it moved some heavy elements' by next to nothing, and Bi's in Bi₂Se₃ by over half."], "caution": "Some of these results are doubtful; see the notes after them.", "structure": {"cell": {"a": 5.566, "c": 12.832}, "sites": [["Ca", "6c", 0, 0, 0.3759], ["Rh", "9d", 0.5, 0, 0.5], ["In", "3a", 0, 0, 0]], "relaxed_in": "r²SCAN", "starting_structure": "a calculated one from the Alexandria database"}, "values": {"sites": {"Ca": {"Vzz_1e21_V_per_m2": -0.22, "asymmetry": 0.0, "isotope": "43Ca", "quadrupole_coupling_size_MHz": 0.214, "highest_NQR_line_MHz": 0.046}, "Rh": {"Vzz_1e21_V_per_m2": -6.81, "asymmetry": 0.03}, "In": {"Vzz_1e21_V_per_m2": -14.6, "asymmetry": 0.0, "Vzz_axis": "along c", "isotope": "115In", "quadrupole_coupling_size_MHz": 272, "highest_NQR_line_MHz": 45.4}}}, "ground_state": {"method": "r²SCAN", "program": "dft", "energy_above_hull_meV_per_atom": 9, "magnetic_order": "none"}, "notes_on_the_results": {"notes": ["By Löwdin's projections, In's p orbital along the axis of Vzz holds 0.85 electrons, and the two across it 0.77 each on average. These counts move charge from anions to cations, so they compare only between sites with like neighbours, and to about 0.03 electron. In our tests an imbalance of under 0.2 electron followed the gradient poorly.", "At Ca and Rh, a coarser mesh of k-points may change the gradient by up to a quarter, or by 0.04 × 10²¹ V/m² where it is small."]}, "run_times": {"this_property": ["r²SCAN single point with electric field gradients (6 atoms, 15×15×15 k-mesh): 13 s on 16 vCPUs (AMD EPYC).", "r²SCAN single point with electric field gradients (6 atoms, 12×12×12 k-mesh): 22 s on 4 vCPUs (AMD EPYC).", "r²SCAN single point (6 atoms, 9×9×9 k-mesh): 16 s on 4 vCPUs (AMD EPYC).", "Together these used 6.0 vCPU-minutes."]}}